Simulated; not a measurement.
{"formula": "CaCoF6", "space_group": "R-3", "property": "refractive index and optical absorption", "method": {"name": "r²SCAN+U by independent particles, moved to HSE06's gap, without excitons, local fields, phonons or spin–orbit coupling", "program": "dft", "known_error": "We have no test on magnets, and in our tests on 54 other crystals with direct gaps over 1.2 eV, it missed the refractive index measured below the gap by 3% on average."}, "notes": ["In a magnet one shift for all transitions is crude, and those within an ion's own shell, which colour many such crystals, are missing.", "The onsets share the error of HSE06's gap. In our tests on 44 magnetic insulators of 3d metals, HSE06 missed the measured gap, mostly an edge of absorption, by 0.7 eV on average, and was usually too wide.", "Coordinates of k are in the reciprocal axes of the conventional cell.", "The remaining notes are on the crystal's structure and ground state.", "In our tests on five chlorides and bromides, the gap in r²SCAN with a U was up to 1.5 eV too narrow. We have tested no fluoride, whose gap may be several eV too narrow.", "r²SCAN+U can choose the wrong magnetic order, or give one to a crystal that really has none."], "caution": "The crystal's structure or ground state is in some doubt; see the notes after the results.", "values": {"refractive_index_at_long_wavelengths": 1.64, "electronic_permittivity": 2.7, "refractive_index_at_589_nm": 1.68, "refractive_index_at_589_nm_by_polarisation": {"across c": 1.68, "along c": 1.69}, "birefringence_at_long_wavelengths": 0.004, "birefringence_at_589_nm": 0.005, "abbe_number": 23, "onset_of_direct_absorption_at_1_per_μm_eV": 3.86, "onset_above_band_gap_eV": 0.17, "onset_of_direct_absorption_at_10_per_μm_eV": 4.76, "direct_absorption_at_589_nm_per_μm": 0, "efficiency_of_an_ideal_solar_cell_0.5_μm_thick_by_direct_absorption_percent": 0.1}, "structure": {"cell": {"a": 5.105, "c": 13.934}, "sites": [["Ca", "3a", 0, 0, 0], ["Co", "3b", 0, 0, 0.5], ["F", "18f", -0.0097, 0.2807, 0.5737]], "relaxed_in": "r²SCAN+U (U = 2.3 eV on Co)", "starting_structure": "a calculated one from the Materials Project"}, "ground_state": {"method": "r²SCAN+U", "program": "dft", "energy_above_hull_meV_per_atom": 0, "magnetic_order": "ferromagnetic", "kind_of_order_is_decided_in_this_method": false}, "notes_on_the_results": {"notes": ["Every transition is moved up by 1.61 eV, which makes the least direct gap 3.83 eV, as in HSE06. The band gap in HSE06 is 3.69 eV, and without phonons nothing is absorbed between the two.", "The transition across r²SCAN+U's least direct gap, at the zone-boundary point k = (0.5, 0, 0.5), is forbidden or nearly so: its Kane energy 2|p|²/m is under 0.01 eV. No transition at that point up to 3.0 eV higher has a mean Kane energy of 1 eV.", "The polarisations' onsets lie close together: their spread, from where one reaches 1 per μm to where all do, is 0.02 eV.", "Up to 11 eV, the mean ε₂, smoothed, has 5 peaks, of which the lowest in energy and the most prominent are 0.23 at 4.0 eV, 2.8 at 6.1 eV, 6.4 at 7.4 eV and 4.9 at 8.1 eV.", "The remaining notes are on the crystal's structure and ground state.", "The magnetic order is undecided, since the lowest states are too close to rank with confidence.", "The gap depends on the order: in r²SCAN+U and on the same k-points, another state, with opposed spins and no net moment, has a gap that is 0.14 eV wider."]}, "run_times": {"this_property": ["HSE06 single point (8 atoms, 4×4×4 k-mesh, spin-polarised): 9 s on 16 vCPUs (AMD EPYC).", "r²SCAN+U single point with independent-particle optics (8 atoms, 8×8×8 k-mesh, 34 empty bands, spin-polarised): 8.7 min on 4 vCPUs (AMD EPYC).", "r²SCAN+U single point with independent-particle optics (8 atoms, 8×8×8 k-mesh, 1 k-point for the optics, 22 empty bands, spin-polarised): 17 s on 16 vCPUs (AMD EPYC).", "Together these used 42 vCPU-minutes."]}}